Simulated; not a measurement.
{"step": "SiHCH3* → CH3* + SiH*", "face": "Ni(111)", "about": "Part of a network of reactions for the thermal atomic layer deposition of Ni on itself. The slab was cut from the crystal at rev-vdW-DF2's lattice (a = 3.497 Å), and is 6.1 Å thick, with its lowest 50% of atoms held. It's a magnet in rev-vdW-DF2, with up to 0.7 μB on an atom, and the learned potentials that proposed its structures take no spin. In rev-vdW-DF2's tests of this slab with Cl, CO and an adatom, a finer k-mesh than the energies' moved an energy of adsorption by up to 0.01 eV (0.8%), a wider cell (where the site was the same) by 0.007 eV (0.4%), and more held layers by 0.01 eV (0.6%), where the percentages are of those energies' mean size. r²SCAN+rVV10 makes the clean slab a stronger magnet than rev-vdW-DF2 does (0.81 μB an atom against 0.65), and can stand apart on it: counted from CH₄ and H₂, it puts a C atom 0.48 eV higher, against at most 0.13 on the pure metals without spin.", "method": "Plane-wave PAW DFT in our DFT code. rev-vdW-DF2 made the structures and vibrations, from starts that learned potentials proposed, and r²SCAN+rVV10, optB88-vdW and RPBE are single points on those structures. optB88-vdW is close kin to rev-vdW-DF2, so their agreement shows little, and RPBE has no dispersion, so it binds large fragments too weakly. A star marks what is adsorbed. Each fragment is alone in its cell on a clean face, where a film that grows is crowded and rough. Energies are electronic, with no zero-point energy unless they say so. The slab is Ni64, with its lowest 32 atoms held, in a cell of 0.85 nm² by 22.5 Å, with a dipole correction. Its k-mesh is 2×2 shifted for structures and 3×3 shifted for energies, which are extrapolated from a Gaussian smearing of 0.2 eV. Each energy had a search for lower electronic states. rev-vdW-DF2's also tested for a magnet, and the other methods have spin only where it found one. Wavenumbers are with the slab held still, so by the reduced mass the stretch of a bond to one of its atoms is too low, by up to about half where that atom is much the lighter. Reactants and products are each at their lowest found, and apart, from runs that aren't among those timed here. Atoms count as bonded within 1.22 times the sum of their covalent radii plus 0.1 Å, and hollows of different stacking aren't told apart.", "search": "The learned potential PET-MAD began 18 scans and 40 guesses with the bonds half made, and refined the lowest, which it also tried at 24 other places. Another learned potential climbed from 32 copies of the lowest tops. DFT tried 1 of the lowest paths, and a lower one may exist. Moves between sites and conformers are taken to be faster than the step. One calculator jumped between all these structures, which is the likely cause of any warning on its trajectory's energy.", "known_errors": ["Against 15 barriers of small molecules on Ru, Rh, Ir and NiAl, derived from measurements (three are those of functionals that match molecular beams, one of them RPBE), the mean absolute error was 0.41 eV (46% of the mean size) in rev-vdW-DF2, 0.50 (55%) in r²SCAN+rVV10, 0.35 (39%) in optB88-vdW and 0.16 (18%) in RPBE. On average rev-vdW-DF2 put the 7 from the gas 0.56 eV (77%) too low, the 5 splittings on the surface 0.29 eV (31%) too low and the 3 recombinations 0.28 eV (22%) too high. In rev-vdW-DF2, 29 differences between them of over 0.2 eV (0.87 on average) were 58% off, and 86% had the right sign. So rev-vdW-DF2 missed our pass mark (0.2 eV and 25%, with differences under 50% off and 85% right in sign). RPBE met it. Trends between faces are barely tested. No measured case had a halogen, a precursor or a large ligand, or was on Mo or a silicide.", "A random 162 steps were searched again on PET-MAD alone, about three times as hard and from another seed. In rev-vdW-DF2 its top was over 0.1 eV lower (about 14% of a typical barrier) in 24, and that much higher in 11. Only 10 of the lower ones were converged saddles that lead to the products, and those were at most 0.5 eV lower.", "As a test of the program alone, VASP made r²SCAN+rVV10 single points on the same structures for 1099 steps of smaller fragments without spin. Its barriers differed from our DFT code's by a mean 0.004 eV (0.6% of their mean size), and by at most 0.03."], "outcome": "The top is a saddle that was converged on DFT's forces, with a negative curvature along its mode. DFT relaxations from its two sides gave the structures before and after it. Those could stop at 0.05 eV/Å, so either may be a shelf and no true minimum.", "top_above_the_reactants_eV": {"rev-vdW-DF2": 1.03, "r²SCAN+rVV10": 1.08, "optB88-vdW": 1.0, "RPBE": 1.22, "range": "0.22 eV, 20% of their mean size (0.08 eV without RPBE)"}, "reaction_energy_eV": {"rev-vdW-DF2": 0.43, "r²SCAN+rVV10": 0.45, "optB88-vdW": 0.47, "RPBE": 0.75, "range": "0.32 eV, 61% of their mean size (0.04 eV without RPBE)", "signs": "agree"}, "rates": {"about": "By transition-state theory, at kT/h over the highest in free energy of the top and the two sides, with no tunnelling, diffusion or count of equivalent paths. Where two fragments meet, a constant is per site, and is to be multiplied by both coverages. The adsorbate's atoms vibrate harmonically on a rigid slab, with imaginary modes and those under 50 cm⁻¹ raised to that, which understates the entropy of what is loosely bound.", "°C": [200, 300, 400], "forward": {"rev-vdW-DF2_zero_point_change_to_the_top_eV": -0.02, "rev-vdW-DF2_prefactor_over_the_top_at_300_°C_per_s": "2.4e+12", "log10_rate_constant_per_s": {"rev-vdW-DF2": [1.6, 3.5, 4.8], "r²SCAN+rVV10": [1.0, 3.0, 4.4], "optB88-vdW": [1.9, 3.7, 5.0], "RPBE": [-0.4, 1.8, 3.4], "range": [2.3, 1.9, 1.6], "range_without_RPBE": [0.9, 0.7, 0.6]}}, "backward": {"rev-vdW-DF2_zero_point_change_to_the_top_eV": 0.04, "rev-vdW-DF2_prefactor_over_the_top_at_300_°C_per_s": "1.4e+13", "log10_rate_constant_per_s": {"rev-vdW-DF2": [6.4, 7.6, 8.4], "r²SCAN+rVV10": [6.0, 7.2, 8.1], "optB88-vdW": [7.0, 8.1, 8.8], "RPBE": [7.7, 8.7, 9.4], "range": [1.7, 1.5, 1.3], "range_without_RPBE": [1.0, 0.9, 0.7]}}}, "in_rev-vdW-DF2": {"apart": {"SiHCH3*": "Si to 3 Ni; H to 1 Ni", "CH3*": "C to 3 Ni", "SiH*": "Si to 3 Ni"}, "along_the_path": {"before": {"eV_against_the_top_on_the_structures_mesh": -1.02, "parting_C1–Si5_Å": 1.87, "bonded": "Si to 3 Ni; H to 1 Ni"}, "top": {"eV_against_the_top_on_the_structures_mesh": 0.0, "parting_C1–Si5_Å": 2.43, "bonded": "C to 1 Ni; Si to 3 Ni"}, "after": {"eV_against_the_top_on_the_structures_mesh": -0.55, "parting_C1–Si5_Å": 4.34, "bonded": "C to 3 Ni; Si to 3 Ni"}}, "at_the_top": {"bonds_to_the_slab_Å": {"C1–Ni(s)": [2.04], "Si5–Ni(s)": [2.16, 2.16, 2.22]}, "own_bonds_Å": {"C1–H2": 1.11, "C1–H3": 1.1, "C1–H4": 1.1, "C1–Si5": 2.43, "Si5–H6": 1.5}, "bader_charge_e": 0.47, "bader_charges_e": {"C1": -0.31, "H2": 0.02, "H3": 0.02, "H4": 0.02, "Si5": 1.34, "H6": -0.61}, "work_function_eV": {"clean": 5.33, "with_it": 4.77}, "d_band_centre_of_the_bonded_atoms_when_clean_eV": -1.46, "moment_of_the_cell_μB": {"clean": 41.45, "with_it": 39.85}, "largest_move_of_a_slab_atom_Å": 0.28, "wavenumbers_cm-1": "149i 73 158 171 223 374 394 464 574 685 703 1167 1371 1375 2117 2819 2941 3006", "structure_Å": "C1 0.00 0.00 2.23; H2 1.04 -0.35 2.08; H3 0.09 0.91 2.84; H4 -0.52 -0.79 2.79; Si5 -2.11 1.04 1.63; H6 -2.35 1.13 3.11; Ni(s) -0.58 0.17 0.28; Ni(s) -3.17 0.13 -0.02; Ni(s) -1.86 2.42 -0.01"}}, "run_times": ["a search for a fragment's poses with the learned potential PET-MAD (70 atoms): 240 s on 16 vCPUs (AMD EPYC).", "a search for a step's saddles with the learned potential PET-MAD (70 atoms): 1,146 s on 16 vCPUs (AMD EPYC).", "rev-vdW-DF2 search for a saddle and its ends in our DFT code, with the learned potential PET-MAD choosing the steps (70 atoms): 1,666 s on 16 vCPUs (Intel Xeon).", "rev-vdW-DF2 relaxation of a slab in our DFT code (64 atoms): 78 s on 16 vCPUs (AMD EPYC).", "rev-vdW-DF2 single point on a slab in our DFT code, with a search for lower electronic states, 3 runs (64 to 70 atoms): 145 to 206 s each on 16 vCPUs (AMD EPYC, Intel Xeon).", "r²SCAN+rVV10 single point on a slab in our DFT code, with a search for lower electronic states, 2 runs (64 to 70 atoms): 536 to 550 s each on 16 vCPUs (AMD EPYC, Intel Xeon).", "optB88-vdW single point on a slab in our DFT code, with a search for lower electronic states, 2 runs (64 to 70 atoms): 158 to 467 s each on 16 vCPUs (AMD EPYC, Intel Xeon).", "RPBE single point on a slab in our DFT code, with a search for lower electronic states, 2 runs (64 to 70 atoms): 240 to 316 s each on 16 vCPUs (Intel Xeon).", "searches for saddles and their ends with a learned potential, and not DFT (70 atoms): 26 s on one shared H100.", "rev-vdW-DF2 force constants of an adsorbate by finite differences in our DFT code (70 atoms): 1,202 s on 16 vCPUs (Intel Xeon)."]}